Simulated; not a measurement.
{"series": "Al(CH3CH(CH2)CH3)3* + RuCl4* → Al(CH3CH(CH2)CH3)3Cl* + RuCl3* (CH3CH(CH2)CH3 is isobutyl, C4H9), on the clean faces of conductors", "what_changes": "the face", "about": "These values are gathered from the members' own records, and the series may have further members that aren't given here. A pair of members is compared in the methods that have both. The methods disagree on it if two put it in opposite orders, each by more than any stated margin, and it's otherwise too close to tell if one is within that margin. Signs are counted likewise. A percentage is null where the mean size is within the margin. Agreement between methods doesn't show that they're right.", "quantities": [{"quantity": "the reaction's energy, in eV", "methods_and_checks": ["Plane-wave PAW DFT. rev-vdW-DF2 made the structures and vibrations, from starts that learned potentials proposed, and r²SCAN+rVV10, optB88-vdW and RPBE are single points on those structures. optB88-vdW is close kin to rev-vdW-DF2, so their agreement shows little, and RPBE has no dispersion, so it binds large fragments too weakly. A star marks what is adsorbed. Each fragment is alone in its cell on a clean face, where a film that grows is crowded and rough. Energies are electronic, with no zero-point energy unless they say so. Against 9 binding energies of H, O and small molecules on Ru, Rh and Ir, derived from measurements, the mean absolute error was 0.33 eV (29% of the mean size) in rev-vdW-DF2, 0.49 (43%) in r²SCAN+rVV10, 0.33 (29%) in optB88-vdW and 0.29 (25%) in RPBE. In rev-vdW-DF2, all of them were too strong. RPBE's error is mostly that of NH₃ and two alkanes, which it binds too weakly or not at all. In rev-vdW-DF2, 7 differences between them of over 0.2 eV (0.61 on average) were 25% off, and 100% had the right sign. So rev-vdW-DF2 missed our pass mark (0.2 eV and 25%, with differences under 50% off and 85% right in sign). Trends between faces are barely tested. No measured case had a halogen, a precursor or a large ligand, or was on Mo or a compound. In all 26 whole reactions that were checked against tabulated enthalpies (of metal halides, carbonyls and RuO₄), all four methods put the way from the gaseous precursor to the film too far uphill, by a mean 1.6 to 1.9 eV a molecule (47% to 57% of the mean size). Their spread doesn't show this error, and how it's shared among the steps is unknown."], "members": [{"member": "RuAl(100)", "note": "RuCl3* is 0.34 eV higher in rev-vdW-DF2 in the lowest pose found with no bond past the usual limit.", "rev-vdW-DF2": -0.13, "r²SCAN+rVV10": 0.11, "optB88-vdW": -0.29, "RPBE": -0.65}, {"member": "RuAl(110)", "rev-vdW-DF2": 1.21, "r²SCAN+rVV10": 1.38, "optB88-vdW": 1.09, "RPBE": 0.94}], "agreement": {"margin": 0.05, "all methods but RPBE": {"on_each_member's_sign": {"agree": 1, "disagree": 1}, "on_each_pair's_order": {"agree": 1, "disagree": 0}}, "all methods": {"on_each_member's_sign": {"agree": 1, "disagree": 1}, "on_each_pair's_order": {"agree": 1, "disagree": 0}}, "r²SCAN+rVV10 against rev-vdW-DF2": {"on_each_member's_sign": {"agree": 1, "disagree": 1}, "on_each_pair's_order": {"agree": 1, "disagree": 0}, "mean_difference": 0.205, "mean_absolute_difference_as_percent_of_the_mean_size": 30.6, "mean_absolute_difference_in_changes_between_members_as_percent_of_their_mean_size": 5.2}, "optB88-vdW against rev-vdW-DF2": {"on_each_member's_sign": {"agree": 2, "disagree": 0}, "on_each_pair's_order": {"agree": 1, "disagree": 0}, "mean_difference": -0.14, "mean_absolute_difference_as_percent_of_the_mean_size": 20.9, "mean_absolute_difference_in_changes_between_members_as_percent_of_their_mean_size": 3.0}, "RPBE against rev-vdW-DF2": {"on_each_member's_sign": {"agree": 2, "disagree": 0}, "on_each_pair's_order": {"agree": 1, "disagree": 0}, "mean_difference": -0.395, "mean_absolute_difference_as_percent_of_the_mean_size": 59.0, "mean_absolute_difference_in_changes_between_members_as_percent_of_their_mean_size": 18.7}}}, {"quantity": "the barrier, as the rise from the reactants to the highest of them, the top and the products, in eV", "methods_and_checks": ["Plane-wave PAW DFT. rev-vdW-DF2 made the structures and vibrations, from starts that learned potentials proposed, and r²SCAN+rVV10, optB88-vdW and RPBE are single points on those structures. optB88-vdW is close kin to rev-vdW-DF2, so their agreement shows little, and RPBE has no dispersion, so it binds large fragments too weakly. A star marks what is adsorbed. Each fragment is alone in its cell on a clean face, where a film that grows is crowded and rough. Energies are electronic, with no zero-point energy unless they say so. Against 15 barriers of small molecules on Ru, Rh, Ir and NiAl, derived from measurements (three are those of functionals that match molecular beams, one of them RPBE), the mean absolute error was 0.41 eV (46% of the mean size) in rev-vdW-DF2, 0.50 (55%) in r²SCAN+rVV10, 0.35 (39%) in optB88-vdW and 0.16 (18%) in RPBE. On average rev-vdW-DF2 put the 7 from the gas 0.56 eV (77%) too low, the 5 splittings on the surface 0.29 eV (31%) too low and the 3 recombinations 0.28 eV (22%) too high. In rev-vdW-DF2, 29 differences between them of over 0.2 eV (0.87 on average) were 58% off, and 86% had the right sign. So rev-vdW-DF2 missed our pass mark (0.2 eV and 25%, with differences under 50% off and 85% right in sign). RPBE met it. Trends between faces are barely tested. No measured case had a halogen, a precursor or a large ligand, or was on Mo or a silicide. In all 26 whole reactions that were checked against tabulated enthalpies (of metal halides, carbonyls and RuO₄), all four methods put the way from the gaseous precursor to the film too far uphill, by a mean 1.6 to 1.9 eV a molecule (47% to 57% of the mean size). Their spread doesn't show this error, and how it's shared among the steps is unknown."], "members": [{"member": "RuAl(100)", "note": "Further bonds part past its top. RuCl3* is 0.34 eV higher in rev-vdW-DF2 in the lowest pose found with no bond past the usual limit. The minimum just before the top, with the reactants side by side, lies 0.11 eV below them apart, so the barrier from there is that much higher.", "rev-vdW-DF2": 0.44, "r²SCAN+rVV10": 0.39, "optB88-vdW": 0.35, "RPBE": 0.67}, {"member": "RuAl(110)", "note": "On the lowest proposed path DFT couldn't converge this step's saddle, so the barrier is only an estimate, which may be too high or too low. Further bonds part past its top.", "rev-vdW-DF2": 1.64, "r²SCAN+rVV10": 1.93, "optB88-vdW": 1.56, "RPBE": 1.64}], "agreement": {"margin": 0.05, "all methods but RPBE": {"on_each_member's_sign": {"agree": 2, "disagree": 0}, "on_each_pair's_order": {"agree": 1, "disagree": 0}}, "all methods": {"on_each_member's_sign": {"agree": 2, "disagree": 0}, "on_each_pair's_order": {"agree": 1, "disagree": 0}}, "r²SCAN+rVV10 against rev-vdW-DF2": {"on_each_member's_sign": {"agree": 2, "disagree": 0}, "on_each_pair's_order": {"agree": 1, "disagree": 0}, "mean_difference": 0.12, "mean_absolute_difference_as_percent_of_the_mean_size": 16.3, "mean_absolute_difference_in_changes_between_members_as_percent_of_their_mean_size": 28.3}, "optB88-vdW against rev-vdW-DF2": {"on_each_member's_sign": {"agree": 2, "disagree": 0}, "on_each_pair's_order": {"agree": 1, "disagree": 0}, "mean_difference": -0.085, "mean_absolute_difference_as_percent_of_the_mean_size": 8.2, "mean_absolute_difference_in_changes_between_members_as_percent_of_their_mean_size": 0.8}, "RPBE against rev-vdW-DF2": {"on_each_member's_sign": {"agree": 2, "disagree": 0}, "on_each_pair's_order": {"agree": 1, "disagree": 0}, "mean_difference": 0.115, "mean_absolute_difference_as_percent_of_the_mean_size": 11.1, "mean_absolute_difference_in_changes_between_members_as_percent_of_their_mean_size": 19.2}}}]}